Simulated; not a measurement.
{"formula": "La4Zn3Al", "space_group": "R-3m", "property": "Bader charges", "method": {"name": "r²SCAN, with Bader's analysis of the density", "program": "our DFT code", "known_error": "In our tests on over 100 crystals, our DFT code's and VASP's mean charges of an element differed by 0.01 e in the median, and by about 0.3 e at most, in perchlorates, where our DFT code's match a calculation with all the electrons."}, "notes": ["Sites are numbered by element in the order of the structure's list, and are given only where an element's atoms differ by 0.05 e or more.", "A Bader charge is not an oxidation state: in a salt it's usually smaller, and in an alloy it also counts how the atoms share the space.", "Our own script averages the atoms' charges, and gives any maximum of the density on a bond between two like atoms of a non-metal or metalloid to those atoms.", "Electrons between the atoms, as in an electride, count as an atom's unless the density has a maximum there."], "structure": {"cell": {"a": 5.331, "c": 26.129}, "sites": [["La", "6c", 0, 0, 0.1232], ["La", "6c", 0, 0, 0.3731], ["Zn", "3a", 0, 0, 0], ["Zn", "6c", 0, 0, 0.2481], ["Al", "3b", 0, 0, 0.5]], "relaxed_in": "r²SCAN", "starting_structure": "a calculated one from the Alexandria database"}, "values": {"mean_charges_e": {"La": 1.1, "Zn": -1.06, "Al": -1.23}, "charges_of_unlike_sites_e": {"Zn1": -1.19, "Zn2": -0.99}, "mean_basin_volumes_Å3": {"La": 25.8, "Zn": 26.8, "Al": 30.8}}, "ground_state": {"method": "r²SCAN", "program": "our DFT code", "energy_above_hull_meV_per_atom": 24, "magnetic_order": "none"}, "run_times": {"this_property": ["Our DFT code, r²SCAN single point with Bader charges (8 atoms, 500 k-points): 28 s on 4 vCPUs (AMD EPYC)."]}}